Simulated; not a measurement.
{"material": "amorphous Al₃₉Ta₃₁Ti₃₀ oxide", "nominal_atomic_percent": {"Al": 13.18, "O": 66.22, "Ta": 10.47, "Ti": 10.14}, "how_its_cells_were_made": "The learned potential PET-MAD-S 1.6 cooled 6 melts of about 101 atoms (starting temperature 4000 to 4400 K) at 88 to 98 K/ps, with its pressure corrected to DFT's, to 45% of their starting temperature, and then to 300 K in a few ps. VASP, in r²SCAN+rVV10 without spin, then relaxed each glass's atoms and volume at 0 K. Springs kept the hot anions from pairing. So fast a quench leaves more disorder than a real glass has, and the composition may really crystallise or unmix.", "cells": 6, "density": {"method": "The volume that VASP's r²SCAN+rVV10 gave after the learned potential's quench.", "known_error": "It was 4% from the measured density (root mean square) in 45 oxide glasses and dense films.", "g_per_cm3": 5.29}, "thermal_conductivity": {"method": "Calculated by the harmonic theory of Allen and Feldman, in r²SCAN+rVV10 without spin, by our plane-wave PAW DFT code. That relaxed each cell's atoms again at its volume, to 0.003 eV/Å, and found its force constants by perturbation theory, at 500 eV and Γ. They were interpolated to 4×4×4 wavevectors, with the long-ranged forces of the Born charges. A mode's diffusivity sums its couplings to the others by the heat flux, and we gave that sum's delta function a Gaussian's standard deviation of 1.2 to 1.3 meV, which is four spacings of the lower half of the modes. The modes have Bose–Einstein statistics, and the structure is frozen at every temperature. Anharmonicity, the long free paths of sound waves, any electrons' heat and a film's interfaces are left out.", "known_error": "It usually reads low, and it failed its check on films. For about 55 bulk oxide glasses at room temperature, it gave a median 0.8 of the measured value, and 0.65 to 1.1 for eight in ten. About a quarter of those were measured as diffusivities, which we multiplied by our own heat capacities. For 19 oxide and nitride films the median was 0.8 too, but that range was 0.5 to 1.6, and it predicted the changes between one laboratory's films no better than assuming none. In–Zn and In–Ga–Zn oxides read 0.45 to 0.75, and no oxide of Hf or Zr could be checked. Other temperatures are nearly unchecked, and the cold values can be much lower still, as Si₃N₄'s was at 100 K.", "numerical_tests": "In tests on three to fourteen oxide cells each, other k-points, a higher cutoff or HSE06 moved the value at 300 K by under 2%. Twice the atoms moved Al₂O₃'s by 2%, and SiO₂'s by −1 ± 8%. VASP's force constants, with our own sum, agreed within 3% in two cells.", "cautions": ["Some of these results are doubtful; see the notes after them."], "at_300_k_w_per_m_k": 0.942, "its_standard_error_over_the_cells": 0.02, "by_cell_at_300_k_w_per_m_k": {"1": 1.0, "2": 0.876, "3": 0.93, "4": 0.974, "5": 0.953, "6": 0.917}, "thermal_diffusivity_at_300_k_mm2_per_s": 0.388, "by_temperature_w_per_m_k": {"100 K": 0.402, "150 K": 0.599, "200 K": 0.749, "250 K": 0.86, "300 K": 0.942, "400 K": 1.05, "500 K": 1.11, "600 K": 1.15}, "notes_on_the_results": {"cautions": ["In cell 1, some interpolated modes away from Γ are imaginary, and are left out.", "In cell 1, halving or doubling the Gaussian changes the value at 100 K by 11%."]}}, "minimum_thermal_conductivity": {"method": "Cahill and Pohl's formula, for comparison, with the speeds of sound from Voigt's averages of VASP's r²SCAN+rVV10 elastic constants. For those a learned potential proposed how the ions follow a strain.", "known_error": "For about 75 oxides and nitrides, the value at 300 K was a median 1.0 times the measured one, and 0.7 to 1.6 for eight in ten. Such cells' Young's moduli average about a fifth under the measured ones, so the speeds are probably a tenth low.", "longitudinal_and_transverse_speeds_km_per_s": [5.55, 3.06], "at_300_k_w_per_m_k": 1.1, "at_high_temperature_w_per_m_k": 1.2}, "thermodynamics": {"method": "Our harmonic sums over the same r²SCAN+rVV10 modes of our DFT code, at constant volume.", "known_error": "They weren't checked against measurements. They leave out anharmonicity, expansion, the glass transition and the configurational entropy.", "heat_capacity_j_per_g_k": {"100 K": 0.164, "150 K": 0.263, "200 K": 0.345, "250 K": 0.409, "300 K": 0.458, "400 K": 0.525, "500 K": 0.564, "600 K": 0.589}, "vibrational_entropy_at_300_k_j_per_k_and_mole_of_atoms": 16.6, "zero_point_energy_mev_per_atom": 79.8}, "vibrations": {"method": "Our sums over the same harmonic r²SCAN+rVV10 modes and Allen–Feldman diffusivities of our DFT code, with the cells pooled. A participation ratio is 1 where all atoms share a mode's energy equally.", "known_error": "They weren't checked against measurements. In four cells of various glasses, VASP's wavenumbers agreed within about 5 cm⁻¹ (root mean square). So small a cell describes the lowest band poorly, and overstates a localised mode's participation ratio.", "columns": ["per cent of the modes", "their mean diffusivity in mm²/s", "per cent of the conductivity at 300 K", "their mean participation ratio at Γ", "per cent of the infrared intensity at Γ, by the Born charges of every cell"], "by_wavenumber_per_cm": {"0 to 100": [6.1, 0.637, 14.3, 0.18, 0.5], "100 to 200": [14.0, 0.426, 21.0, 0.35, 3.0], "200 to 300": [16.0, 0.415, 21.7, 0.44, 10.6], "300 to 400": [14.7, 0.381, 16.4, 0.44, 15.3], "400 to 500": [12.8, 0.327, 10.6, 0.38, 16.0], "500 to 600": [11.4, 0.289, 7.0, 0.33, 18.6], "600 to 700": [9.0, 0.271, 4.3, 0.28, 15.9], "700 to 800": [6.4, 0.281, 2.5, 0.24, 9.7], "800 to 900": [5.3, 0.27, 1.6, 0.19, 6.0], "900 to 1000": [3.7, 0.174, 0.5, 0.11, 3.5], "1000 to 1100": [0.6, 0.135, 0.1, 0.05, 0.8]}}, "dielectric_response": {"method": "Perturbation theory in r²SCAN+rVV10 by our DFT code, on a shifted 2×2×2 mesh, with the ions' part from the harmonic modes at Γ. One soft mode can dominate that part in a cell, so these are medians over every cell.", "known_error": "These weren't themselves checked against measurements. In 356 oxide cells both constants were a median 2% above those of a method in VASP, whose static constant erred by about 25% against measured oxides. That one was 1.6 to 1.8 times too high for five of nine films with much La or Zr, and only 0.4 to 0.6 of the four highest measured constants, those of Nb₂O₅, SrTa₂O₆, LaLuO₃ and a bismuth borate.", "electronic_dielectric_constant": 4.05, "static_dielectric_constant": 16.5, "mean_born_charges_e": {"Al": 3.18, "O": -2.26, "Ta": 5.79, "Ti": 4.63}}, "run_times": ["r²SCAN+rVV10 relaxation, perturbation theory with a field and Allen–Feldman sums in our DFT code, 6 runs (100 to 103 atoms): 471 to 586 s each on 16 vCPUs (AMD EPYC)."]}